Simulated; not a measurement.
{"formula": "YBi3Te6", "space_group": "P2_1/m", "property": "spin–orbit splittings at the band edges", "method": {"name": "r²SCAN with spin–orbit coupling", "program": "dft", "known_error": "In our tests on 11 semiconductors with no atom heavier than tellurium, r²SCAN's split-off energies were typically 5% under the measured ones (in Carrier and Wei, arXiv:cond-mat/0403409), while its gaps are usually too narrow, and its spin splittings have had only one test against measurement (Sakano et al., arXiv:1205.3005)."}, "notes": ["The bands, and so the gap, were made self-consistent with spin–orbit coupling, with no atom moved.", "The remaining notes are on the crystal's structure and ground state.", "Without spin–orbit coupling, the gap in r²SCAN+rVV10 of a compound of Pb, Bi or Po can be far wider than the real one, as it is in PbTe and Bi₂Te₃.", "With spin–orbit coupling a gap in r²SCAN+rVV10 is usually too narrow, so it needn't be nearer the real one than the gap without."], "structure": {"cell": {"a": 13.049, "b": 4.325, "c": 13.009, "beta": 109.9}, "sites": [["Y", "2e", 0.1917, 0.25, 0.042], ["Bi", "2e", 0.3407, 0.25, 0.4443], ["Bi", "2e", 0.599, 0.25, 0.1459], ["Bi", "2e", 0.9645, 0.25, 0.6958], ["Te", "2e", 0.1218, 0.25, 0.4776], ["Te", "2e", 0.2359, 0.25, 0.8075], ["Te", "2e", 0.5668, 0.25, 0.3891], ["Te", "2e", 0.6109, 0.25, 0.9208], ["Te", "2e", 0.7658, 0.25, 0.758], ["Te", "2e", 0.9691, 0.25, 0.1015]], "relaxed_in": "r²SCAN+rVV10", "starting_structure": "a calculated one from the Alexandria database"}, "values": {"r²SCAN_gap_without_the_coupling_eV": 0.8, "r²SCAN_gap_with_the_coupling_eV": 0.0}, "ground_state": {"method": "r²SCAN+rVV10", "program": "dft", "energy_above_hull_meV_per_atom": 45, "magnetic_order": "none"}, "notes_on_the_results": {"notes": ["With the coupling any gap is under 0.05 eV in this functional, so there are no band edges to tell of.", "HSE06 with the coupling keeps a gap, of 0.12 eV."]}, "run_times": {"this_property": ["r²SCAN single point (20 atoms, 18 k-points): 20 s on 4 vCPUs (AMD EPYC).", "r²SCAN single point (20 atoms, 56 k-points): 17 s on 16 vCPUs (Intel Xeon).", "r²SCAN single point with band energies, 5 runs (20 atoms, 40 k-points): from 12 s (bands at 11 k-points) to 34 s (bands at 87 k-points) on 16 vCPUs (AMD EPYC), summing to 2.0 min.", "r²SCAN+SOC single point with band energies (20 atoms, 20 k-points, with a search for the band edges over many further k-points): 45 s on 16 vCPUs (AMD EPYC).", "Together these used 50 vCPU-minutes."]}}